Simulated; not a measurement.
{"formula": "BaOs2P2", "space_group": "I4/mmm", "property": "surface energy and work function", "of": {"face": "(1 0 1)", "termination": "half a plane of Ba, with Os at 0.96 Å beneath it as cut"}, "method": {"name": "r²SCAN on a slab", "program": "dft", "known_error": "In our r²SCAN tests, work functions were 0.2 eV too low on average and up to 0.7 (37 faces of 16 crystals), and five elements' mean surface energies within 21% of measurement; compounds' are untested."}, "notes": ["The surface stress is rough: in our test on one face of a metal, it went from 0.8 to 1.9 N/m with the mesh and the thickness.", "The cut leaves half of one plane on each side, and a face that ends in a whole plane can have very different values.", "The cut breaks 15.3 Ba–P (3.45 Å), 7.6 Os–Os (2.87 Å) and 7.6 Os–P (2.33 Å) bonds per nm², for the two new faces together.", "The slab is bare and stoichiometric. A learned potential (PET-OMat) chose its cut and starting positions, from which r²SCAN relaxed it. A reconstruction may have been missed, and no other thickness was tried.", "The values leave out spin–orbit coupling."], "caution": "Some of these results are doubtful; see the notes after them.", "values": {"surface_energy_J_per_m2": 1.62, "work_function_eV": 3.09, "tensile_surface_stress_averaged_over_directions_N_per_m": 1.1, "outer_atoms_move_out_from_slab_middle_A": {"Ba": -0.23}}, "structure": {"cell": {"a": 4.052, "c": 12.276}, "sites": [["Ba", "2a", 0, 0, 0], ["Os", "4d", 0, 0.5, 0.25], ["P", "4e", 0, 0, 0.3435]], "relaxed_in": "r²SCAN", "starting_structure": "a calculated one from the Materials Project", "slab": {"atoms": 40, "thickness_A": 15.4, "surface_cell": {"a": 6.77, "b": 8.11, "gamma": 72.6}}}, "ground_state": {"method": "r²SCAN", "program": "dft", "energy_above_hull_meV_per_atom": 0, "magnetic_order": "none"}, "notes_on_the_results": {"notes": ["Those differ slightly, which adds to the error of any difference between the runs, and can by itself fail a check.", "Another cut of this face gives 1.57 J/m²."]}, "run_times": {"this_property": ["The learned potential PET-OMat, first guess at the structure, which DFT may not use (5 atoms): 8 s on 4 vCPUs (Intel Xeon).", "The learned potential PET-OMat, screening and relaxations of candidate slabs, 3 runs (at most 112 atoms): from 28 s (1 face) to 96 s (12 faces) on 16 vCPUs (AMD EPYC), summing to 2.6 min.", "r²SCAN relaxation in a fixed cell, 4 runs (cell with vacuum): from 19 s (20 atoms, 81 k-points, 5 steps) to 2.8 min (40 atoms, 30 k-points, 7 steps) on 16 vCPUs, summing to 4.6 min.", "r²SCAN single point (30 atoms, 100 k-points, cell with vacuum): 2.1 min on 16 vCPUs (Intel Xeon).", "r²SCAN single point, 5 runs: from 17 s (10 atoms, 1,100 k-points) to 68 s (25 atoms, 98 k-points, cell with vacuum) on 16 vCPUs, summing to 3.3 min.", "r²SCAN single point, 2 runs (5 atoms): 47 s (1,904 k-points) and 54 s (2,254 k-points) on 4 vCPUs (Intel Xeon).", "Together these used 3.5 vCPU-hours.", "These runs were for 4 cuts of its faces together."]}}